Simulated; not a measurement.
{"formula": "C6H6N4O8", "space_group": "P-1", "property": "band gap under pressure", "method": {"name": "r²SCAN+rVV10, from cells of slightly less and more volume with the shape and atoms relaxed, at 0 K", "program": "dft", "known_error": "In our tests of r²SCAN on nine mostly stiff crystals without moments, the gap's dE/d ln V was on average 1.0 eV from the measured one and its dE/dP 7 meV per GPa, though a soft crystal's error per GPa can be many times that."}, "notes": ["Its molecules, chains or layers are only weakly bound to one another, so the modulus, and any slope per GPa, is rough.", "The remaining notes are on the crystal's structure and ground state.", "In a crystal of molecules, the gap in r²SCAN+rVV10 was typically 35 to 45% narrower than by G₀W₀ in our tests."], "caution": "Some of these results are doubtful; see the notes after them.", "values": {"gap_slope_with_pressure_meV_per_GPa": -25.5, "gap_slope_with_log_volume_eV": 0.46, "least_direct_gap_slope_with_log_volume_eV": 0.9, "hydrostatic_bulk_modulus_GPa": 18.1}, "structure": {"cell": {"a": 6.715, "b": 7.595, "c": 8.58, "alpha": 81.52, "beta": 75.09, "gamma": 79.06}, "sites": [["C", "2i", 0.0466, 0.2728, 0.3494], ["C", "2i", 0.078, 0.54, 0.6991], ["C", "2i", 0.1634, 0.8785, 0.7687], ["C", "2i", 0.268, 0.6776, 0.4752], ["C", "2i", 0.2876, 0.6932, 0.8179], ["C", "2i", 0.4028, 0.7759, 0.5513], ["H", "2i", -0.0149, 0.432, 0.7279], ["H", "2i", 0.1476, 0.977, 0.852], ["H", "2i", 0.2076, 0.2788, 0.3464], ["H", "2i", 0.3394, 0.6907, 0.9279], ["H", "2i", 0.3406, 0.6615, 0.3481], ["H", "2i", 0.4589, 0.1904, 0.5378], ["O", "2i", 0.0629, 0.7725, 0.4886], ["O", "2i", 0.182, 0.8884, 0.1346], ["O", "2i", 0.1991, 0.2514, 0.8766], ["O", "2i", 0.2391, 0.5055, 0.5588], ["O", "2i", 0.2856, 0.9347, 0.6151], ["O", "2i", 0.325, 0.3944, 0.021], ["O", "2i", 0.364, 0.0143, 0.2493], ["O", "2i", 0.463, 0.6679, 0.6862], ["N", "2i", 0.0406, 0.1463, 0.2413], ["N", "2i", 0.1594, 0.553, 0.8376], ["N", "2i", 0.2056, 0.0065, 0.208], ["N", "2i", 0.2362, 0.3874, 0.9151]], "relaxed_in": "r²SCAN+rVV10", "starting_structure": "a measured one from the Crystallography Open Database"}, "ground_state": {"method": "r²SCAN+rVV10", "program": "dft", "energy_above_hull_meV_per_atom": 562, "band_gap_eV": 3.29, "magnetic_order": "none"}, "notes_on_the_results": {"notes": ["With 2% less and more volume (steps of 0.02 in ln V), and the shape and atoms relaxed, the pressure changes by +0.39 and −0.33 GPa, which is a bulk modulus of 18.1 GPa. Each 1% of volume changes a by 0.37%, b by 0.17% and c by 0.44%, and the angles too.", "The r²SCAN+rVV10 gap changes by −8 meV when squeezed and by +11 meV when stretched, so dE/d ln V is 0.46 eV and dE/dP is −25.5 meV per GPa.", "The least direct gap changes by −18 meV when squeezed and by +18 meV when stretched, so its dE/d ln V is 0.90 eV and its dE/dP is −49.6 meV per GPa.", "A slope of under 1 eV in the volume is within the method's error, so even its sign is unsure."]}, "run_times": {"this_property": ["r²SCAN+rVV10 relaxation in a fixed cell, 11 runs (48 atoms, 100 k-points): from 27 s (1 step) to 2.4 min (8 steps) on 16 vCPUs (Intel Xeon), summing to 15 min.", "r²SCAN+rVV10 single point with band energies, 3 runs (48 atoms, bands at 50 k-points): from 15 s (36 k-points) to 33 s (32 k-points) on 16 vCPUs (Intel Xeon), summing to 75 s.", "Together these used 4.3 vCPU-hours."]}}